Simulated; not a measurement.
{"formula": "BaY2Zn3", "space_group": "P4/mmm", "property": "relaxed structure and formation energy", "method": {"name": "r²SCAN", "program": "dft", "known_error": "On alloys and other crystals with few anions or none in our tests, it missed measured formation enthalpies by 0.05 eV per atom and volumes by 1.5% on average. Its competing phases and elements may have used any of our builds. Put on one zero, their energies agreed within 0.13 meV per atom in nine of ten, but about one magnetic run in fifty ended in another state."}, "notes": ["The hull is built from a list of measured and predicted phases of these elements, in the same method. Most of those were relaxed by a learned potential and then loosely by DFT, which in a few left the potential's cell as it was.", "In our tests the cohesive energies of 22 transition metals missed by 0.4 eV per atom on average, and a compound carries its elements' errors in proportion.", "The states at the Fermi level are averaged over about 0.1 eV.", "A label such as Zn1 counts that element's sites, in the structure's order.", "The formation energy is relative to bcc Ba, hcp Y (ferromagnetic in r²SCAN, unlike the real metal; the moments lower that metal by about 40 meV per Y atom) and hcp Zn.", "Our list of phases has no other structure of this formula, so none was compared."], "caution": "Some of these results are doubtful; see the notes after them.", "values": {"formation_energy_eV_per_atom": -0.287, "energy_above_hull_meV_per_atom": 68, "cohesive_energy_eV_per_atom": 2.74, "band_gap_eV": 0.0, "states_at_fermi_level_per_eV_per_atom": 0.75, "unenhanced_sommerfeld_coefficient_mJ_per_K2_per_mol_of_atoms": 1.76, "density_g_per_cm3": 5.52, "volume_Å3_per_atom": 25.65, "magnetic_order": "none", "dimensions_of_bonding": 3, "is_polar": false, "nearest_neighbours_Å": {"Y–Zn": 3.02, "Ba–Zn": 3.54}, "neighbours": {"Ba": "8 Zn at 3.54 Å, 4 Ba at 3.70 Å and 2 Y at 3.89 Å", "Y": "8 Zn (4 at 3.02 and 4 at 3.14 Å), 5 Y (1 at 3.45 and 4 at 3.70 Å) and 1 Ba at 3.89 Å", "Zn1": "8 Y at 3.14 Å and 2 Zn at 3.24 Å", "Zn2": "4 Y at 3.02 Å, 1 Zn at 3.24 Å and 4 Ba at 3.54 Å"}, "lowest_mixture_of_other_formulas": [{"formula": "YZn2", "space_group": "Imma", "share_of_atoms": 0.5, "formation_energy_eV_per_atom": -0.453, "structure_is_by_analogy": true}, {"formula": "YZn", "space_group": "Pm-3m", "share_of_atoms": 0.333, "formation_energy_eV_per_atom": -0.385, "structure_is_from": "the Materials Project"}, {"formula": "Ba", "share_of_atoms": 0.167}], "energy_above_that_mixture_meV_per_atom": 68}, "structure": {"cell": {"a": 3.701, "c": 11.236}, "sites": [["Ba", "1a", 0, 0, 0], ["Y", "2g", 0, 0, 0.3463], ["Zn", "1d", 0.5, 0.5, 0.5], ["Zn", "2h", 0.5, 0.5, 0.2118]], "relaxed_in": "r²SCAN", "before_relaxation": {"source": "a guess, made by putting other elements into a known structure and scaling its cell", "space_group": "P4/mmm", "cell": {"a": 3.716, "c": 11.296}, "sites": [["Ba", "1a", 0, 0, 0], ["Y", "2g", 0, 0, 0.3369], ["Zn", "1d", 0.5, 0.5, 0.5], ["Zn", "2h", 0.5, 0.5, 0.176]]}}, "notes_on_the_results": {"notes": ["DFT reaches this structure both by itself and after a learned potential has taken the relaxation's first steps. No distortion of lower symmetry was looked for, except any that an order of spins or orbitals brings, so the crystal may be unstable against one.", "The crystal's relaxation moved far from the starting structure.", "No lower state came from starting with parallel or opposed spins. The first, coarse run had moments, which died in the relaxation."]}, "run_times": {"relaxation_and_ground_state": ["The learned potential PET-MAD, first guess at the structure, which DFT may not use (6 atoms): 15 s on 4 vCPUs (AMD EPYC).", "r²SCAN single point, 14 runs: from 5 s (6 atoms, 196 k-points, light settings) to 19 s (12 atoms, 98 k-points, spin-polarised, light settings) on 4 vCPUs (AMD EPYC), summing to 2.8 min.", "r²SCAN relaxation, 2 runs (6 atoms, 256 k-points, spin-polarised, 5 steps): 13 to 16 s each on 16 vCPUs (AMD EPYC).", "r²SCAN relaxation, 2 runs (6 atoms, 100 k-points, spin-polarised, 6 steps): 26 to 28 s each on 4 vCPUs (AMD EPYC).", "r²SCAN single point with band energies (6 atoms, 288 k-points, bands at 149 k-points): 21 s on 4 vCPUs (AMD EPYC).", "Together these used 25 vCPU-minutes."]}}